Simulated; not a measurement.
{"formula": "K2NbBr4F2", "space_group": "C2/m", "property": "magnetic ground state among collinear orders", "method": {"name": "r²SCAN+rVV10", "program": "dft", "known_error": "On insulators without a U in our tests, it told rightly whether a magnet has a net moment or is an antiferromagnet in 124 of 135, missed measured ordered moments by 0.4 μB on average, and gave an order to 9 of 22 that really have none. Its competing phases and elements may have used any of our builds. Put on one zero, their energies agreed within 0.13 meV per atom in nine of ten, but about one magnetic run in fifty ended in another state."}, "notes": ["The moments are spins alone, and a site's is that within a sphere whose radius is about 0.4 of its atom's shortest bond. That holds only a third to three quarters of a 4d or 5d ion's spin.", "Without a U, the gap in r²SCAN+rVV10 of a compound with moments on an open d shell can be several times too narrow."], "caution": "Some of these results are doubtful; see the notes after them.", "structure": {"cell": {"a": 8.776, "b": 10.422, "c": 6.737, "beta": 128.71}, "sites": [["K", "4g", 0, 0.2157, 0], ["Nb", "2c", 0, 0, 0.5], ["Br", "4h", 0, 0.2509, 0.5], ["Br", "4i", 0.2863, 0, 0.9885], ["F", "4i", 0.1717, 0, 0.4176]], "relaxed_in": "r²SCAN+rVV10", "starting_structure": "a calculated one, made by putting other elements into a structure from the Materials Project or the Crystallography Open Database and relaxing it with the learned potential PET-OMat"}, "values": {"magnetic_order": "antiferromagnetic", "kind_of_order_is_decided_in_this_method": true, "net_moment_μB_per_formula_unit": 0.0, "site_moments_μB": {"Nb": [0.4, -0.4]}, "list_of_orders": [{"order": "the ground state's order (spins opposed in all of the Nb–Nb pairs at 6.74 Å and none at 6.81 Å)", "energy_meV_per_magnetic_atom": -6.2}, {"order": "spins opposed in none of the Nb–Nb pairs at 6.74 Å and all at 6.81 Å", "energy_meV_per_magnetic_atom": -6.2}, {"order": "spins opposed in none of the Nb–Nb pairs at 6.74 Å and half at 6.81 Å", "energy_meV_per_magnetic_atom": -3.2}, {"order": "spins opposed in all of the Nb–Nb pairs at 6.74 Å and half at 6.81 Å", "energy_meV_per_magnetic_atom": -3.2}, {"order": "parallel spins", "energy_meV_per_magnetic_atom": 0}]}, "ground_state": {"method": "r²SCAN+rVV10", "program": "dft", "energy_above_hull_meV_per_atom": 0}, "notes_on_the_results": {"notes": ["By their coarse meshes of k-points, the list's energies can be several meV off.", "Spins are opposed in all of the Nb–Nb pairs at 6.74 Å and in none at 6.81 Å. The spins form alternating (001) layers, 5.3 Å apart. With its spins parallel, the net moment is 1.00 μB per formula unit, which counts the spin outside the spheres too.", "This is the lowest state found from seven collinear starts. The list's distances and energies, per Nb, are from rougher runs with fewer k-points, on the structure relaxed from parallel spins. With the full k-points, and relaxed only where that promised a gain, this state lies 6.3 meV per Nb below parallel spins. Relaxing this order promised next to no gain, so its structure is the one to which the parallel start relaxed. The list leaves out further states, from 0.0 up."]}}